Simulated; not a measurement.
{"formula": "CeAl2", "space_group": "Fd-3m", "property": "a calculation that gave no result", "of": {"calculation": "a search for hops corrected by DFT", "settings": {"ion": "Al", "by": "interstitial", "directions": 1}}, "method": {"name": "a search for hops corrected by DFT, for the crystal as relaxed in r²SCAN", "program": "UPET 0.3.1, and the DFT code"}, "notes": ["The remaining notes are on the crystal's structure and ground state.", "r²SCAN leaves the 4f electron of trivalent Ce at the Fermi level, which can make an insulator a metal. A partly filled 4f shell has several states in r²SCAN, and a calculation can end in one that is up to 0.1 eV per atom above the lowest.", "r²SCAN can give a metal moments that are too large, or that the real one lacks, and can choose the wrong order."], "caution": "The crystal's structure or ground state is in some doubt; see the notes after the results.", "structure": {"origin_choice": 2, "cell": {"a": 7.99}, "sites": [["Ce", "8a", 0.125, 0.125, 0.125], ["Al", "16d", 0.5, 0.5, 0.5]], "relaxed_in": "r²SCAN", "starting_structure": "a measured one from the Crystallography Open Database"}, "ground_state": {"method": "r²SCAN", "program": "dft", "energy_above_hull_meV_per_atom": 0, "magnetic_order": "ferromagnetic", "kind_of_order_is_decided_in_this_method": false}, "notes_on_the_results": {"notes": ["No barrier is given for interstitial Al, since a calculation of the supercell couldn't be completed. The search ran in the learned potential PET-OMat, in a supercell of 96 atoms that repeats every 13.8 Å, with the crystal's lattice held. The interstitial and its saddles were then relaxed again in a cell of 192 atoms (16.0 Å), whose energies are given. The interstitial can rest in several forms. Form A is a pair of Al atoms 2.36 Å apart that share one Al site. Form B, which is 0.08 eV higher, is at (0.00, 0.00, 0.25), with 3 Al at 2.47 Å and 2 Ce at 2.68 to 3.13 Å. Energies are counted from the interstitial's lowest form. The interstitial's lowest hops are one from form A to form B, in which 2 atoms move together, by 1.36 and 1.18 Å, with its saddle at 0.10 eV; one from form A to form A, in which the interstitial only turns in place, 2 atoms moving by 1.19 and 1.19 Å, at 0.10 eV. Of 4 candidate hops, 2 were followed to a saddle. The search dropped 2 of the 4 beforehand, for lying over about 5 eV halfway or for sliding to another resting place. As the potential relaxes them, without DFT, the hops that it followed to a saddle cross the crystal in all three directions at 0.10 eV. That figure doesn't count as a value. Every barrier, place, length and energy here, but the perfect crystal's, comes from structures that the learned potential relaxed and DFT didn't. In the supercell the potential has 0.18 eV for the saddle that limits its own easiest path, and on the same structures, with no atom moved, a second potential, MACE-MPA-0, has 0.03 eV.", "The remaining notes are on the crystal's structure and ground state.", "The magnetic order is undecided, since an order that lay near or below parallel spins in rougher runs has no final run on this structure.", "A distortion to a lower symmetry strains the crystal by up to 0.6%, which is averaged out in the structure that is given."]}, "run_times": {"this_calculation": ["The learned potential PET-OMat, relaxations and nudged elastic bands for an interstitial's hops, then single points of the smaller cell in MACE-MPA-0 (97 atoms, at least 2 paths, minima and saddles relaxed again with 193 atoms): 1.8 min on 16 vCPUs (Intel Xeon).", "The learned potential PET-OMat, finite-difference Hessian to precondition DFT's steps, 3 runs (97 atoms): 85 s to 1.7 min each on 4 vCPUs (AMD EPYC), summing to 4.5 min.", "r²SCAN single point, with its SCF unconverged, 6 runs (97 atoms, 3×3×3 k-mesh, spin-polarised): 84 min to 2.8 h each on 16 vCPUs (Intel Xeon), summing to 13 h.", "r²SCAN single point, out of memory, 3 runs (97 atoms, 3×3×3 k-mesh, spin-polarised): 2 to 3 s each on 32 vCPUs (Intel Xeon), summing to 7 s.", "Together these used 211 vCPU-hours."]}}